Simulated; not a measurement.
{"property": "formation energy and charge levels of a defect in a 2D semiconductor or insulator", "host": "monolayer phosphorene (black phosphorus)", "formula": "P", "defect": "N on a site of P", "symbol": "N_P", "series": ["Atoms on a site of P, in monolayer phosphorene, with what is put in changing", "Monolayers with N on the site of an atom, with the host changing"], "method": "Plane-wave PAW DFT in our DFT code, on a free-standing monolayer that repeats only in its plane, with no symmetry and no vibrations. r²SCAN+rVV10 made 95 rough relaxations in a cell of 48 sites at one k-point, from different sites, remade bonds, random moves and net spins, and from the lowest neutral shapes among 120 relaxations in the learned potential PET-MAD and in another. r²SCAN+rVV10 relaxed the lowest few at each charge in the main cell of 144 sites at Γ, and HSE06, which has no dispersion here, relaxed the lowest few of those, and each charge's shape at the next. r²SCAN+rVV10 also tried HSE06's lowest. rev-vdW-DF2 relaxed only r²SCAN+rVV10's lowest, or failing that HSE06's. Each of these three functionals has its own lattice, which is held. Forces were brought under 0.025 eV/Å. The charges from −2 to +2 were tried. The screened hybrid is a single point on HSE06's structure. It is r²SCAN with a share of exact exchange that follows the sheet's calculated screening, from 7% at short range to 100% at long range. Spin–orbit coupling is only in the values that name it, which are single points with any moment along the normal. Each listed charge's lowest state in the main cell was tested by our DFT code's search for lower electronic states. A charged cell is corrected to a lone defect by our own form of the dielectric-slab correction (after Komsa and others, Phys. Rev. X 4, 031044), with r²SCAN+rVV10's static polarisabilities and the far atoms' potentials. VASP 6.6.1 repeated r²SCAN+rVV10's structures as single points.", "lab_check_and_known_error": "This kind missed its lab check for levels, sites and ionisation energies, and passed it for the type of doping. The levels were measured by tunnelling in Mo and W dichalcogenides on substrates, while these sheets are free, and are themselves uncertain by 0.1 to 0.35 eV. With spin–orbit shifts added, HSE06's one-electron levels missed 21 measured depths by 0.30 eV on average (14% of the gap, against a mark of 10%), mostly by being shallower, and ordered 87% of clearly different pairs rightly. Its charge transition levels missed 12 by 0.29 eV (15%), the screened hybrid's by 0.27 (14%), and both ordered only 55% rightly. HSE06 had the measured type of doping in 24 of 26 cases, and the site, shape or spin in 10 of 14, some of them measured on thicker crystals, and two hosts' ionisation energies missed by 3% on average. Before doubtful measurements were set aside those were 25 of 29, 10 of 15 and, for three hosts, 6%. No formation energy was checked against a measurement. In r²SCAN+rVV10, and mostly in Mo and W dichalcogenides, a cell about twice as large moved formation energies and levels by 0.02 eV on average (under 1% of the mean energy or gap), though a shallow carrier's can move by 0.2. In that functional VASP repeated 49 formation energies to 0.02 eV on average (0.7% of their mean size), and 99 levels to under 0.01 eV (0.3% of the gap). In 59 cases from across this kind, a search with three times the starts found an HSE06 state that was over 0.1 eV lower (4% of a typical gap) at 10 of 195 charges, by up to 0.85 eV, though at none in a Mo or W dichalcogenide.", "definitions": "A defect counts as named while its guests stay near their sites and no other atom leaves its own by most of a bond. Other defects of the same atoms, such as swaps, weren't searched in full. Charge transition levels are thermodynamic, between the lowest shapes and spins found at each charge, and include the weakly screened energy of charging a sheet in vacuum. Of the band gaps, only the screened hybrid's and G₀W₀'s have that energy too, so a level just beyond another method's edge (a negative depth) can be inside a free sheet's gap. The screened hybrid's depths can be a few tenths of an eV too large, as its gap is mostly wider than G₀W₀'s and lacks spin–orbit coupling. A substrate or a dielectric would narrow the gap, and make donors and acceptors shallower. A carrier spreads over the cell if its mean weight on the outer half of the atoms is over 60% of that on all. A charge that is only such a carrier isn't counted, and a method that doesn't hold a charge has no value for its levels. A defect that is positive at mid-gap acts as a donor, and one that is negative as an acceptor, while a neutral one may still be a deep trap. There two charges are given where a level lies within 0.1 eV, and a neutral defect's spread carrier counts as given up. The screening length is 2π times the in-plane polarisability. One-electron levels are Kohn–Sham eigenvalues above that method's valence band, aligned by the far atoms with no charge correction. They're among the ten bands on either side of the last filled one, less those that spread over the cell. Without spin or spin–orbit coupling each holds two electrons. HSE06's solid reservoirs have r²SCAN+rVV10's cells, which are scaled to its own minimum unless they hold layers, chains or molecules. In a limit that is rich in one of the host's elements, the monolayer sets the other's, and no further compound is considered. A method in which the monolayer is unstable against its elements has no such limits. Heights count from the bent sheet, and nearest atoms are in Å from the defect's middle, with z along the normal. Moments are Hirshfeld's. A small v is a vacancy.", "notes": ["At the charge +2, r²SCAN+rVV10 didn't hold a further hole at the defect.", "At the charge +1, r²SCAN+rVV10 didn't hold a further hole at the defect.", "In r²SCAN+rVV10 the level to the charge -1 lies well inside the conduction band, and isn't listed.", "In r²SCAN+rVV10 the level to the charge -2 lies well inside the conduction band, and isn't listed."], "host_values": {"lattice_constants_Å": {"HSE06": [3.284, 4.583], "r²SCAN+rVV10": [3.288, 4.587], "rev-vdW-DF2": [3.309, 4.541]}, "bonds_in_HSE06_Å": {"P–P": [2.2, 2.23]}, "band_gap_eV": {"HSE06": 1.6, "screened hybrid": 2.15, "r²SCAN+rVV10": 1.03, "rev-vdW-DF2": 0.78, "r²SCAN+rVV10 with spin–orbit coupling": 1.03, "G₀W₀ from r²SCAN, on HSE06's structure": 2.18}, "valence_band_from_the_vacuum_eV": {"HSE06": -5.46, "screened hybrid": -5.76, "r²SCAN+rVV10": -5.2, "rev-vdW-DF2": -5.16, "r²SCAN+rVV10 with spin–orbit coupling": -5.2}, "static_screening_length_in_r²SCAN+rVV10_Å": 32.4}, "formation_energy_when_neutral_eV": {"from N₂ gas and black P": {"HSE06": 0.85, "r²SCAN+rVV10": 0.67, "rev-vdW-DF2": 0.6, "r²SCAN+rVV10 in VASP": 0.66}, "with P from the monolayer itself": {"HSE06": 0.86, "r²SCAN+rVV10": 0.76, "rev-vdW-DF2": 0.7}}, "charge_with_the_Fermi_level_at_mid_gap": {"HSE06": "0", "screened hybrid": "0", "r²SCAN+rVV10": "0", "rev-vdW-DF2": "0"}, "charges_stable_within_the_gap": {"HSE06": [0], "screened hybrid": [0]}, "charge_transition_levels": [], "agreement_of_the_methods": "HSE06, r²SCAN+rVV10 and rev-vdW-DF2 agree on the sign of the formation energy from the elements, and span 0.25 eV, or 29% of the largest. HSE06, screened hybrid, r²SCAN+rVV10 and rev-vdW-DF2 agree on its charge at mid-gap.", "states": [{"charge": 0, "method": "HSE06", "net_spin_μB": 0, "structure": "One N lies 0.55 Å inwards and 0.31 Å sideways from a site of P, with 3 P at 1.76 (×2) and 1.78 Å. Around a taken site of P, P–P has closed from 3.28 to 2.77 Å.", "Bader_charges_e": ["N -2.00"], "one_electron_levels_in_the_gap_eV": {"HSE06": [], "r²SCAN+rVV10 with spin–orbit coupling": []}, "nearest_atoms": ["N 0.00 0.00 0.40", "P -1.39 1.02 0.80", "P 1.39 1.02 0.80", "P 0.00 -1.00 -1.07", "P 1.63 2.01 -1.20", "P -1.63 2.01 -1.20", "P 3.17 -0.36 0.93", "P -3.16 -0.36 0.93", "P -1.57 -2.54 -1.03", "P 1.58 -2.54 -1.03"]}], "lowest_neutral_shapes_of_the_search": [{"method": "r²SCAN+rVV10, roughly, in the small cell", "above_the_lowest_eV": 0.0, "net_spin_μB": 0, "structure": "One N lies 0.53 Å inwards and 0.32 Å sideways from a site of P, with 3 P at 1.77 (×2) and 1.81 Å. Around a taken site of P, P–P has closed from 3.29 to 2.81 Å."}, {"method": "r²SCAN+rVV10, roughly, in the small cell", "above_the_lowest_eV": 0.44, "net_spin_μB": 0, "structure": "One P lies 0.25 Å inwards and 0.87 Å sideways from a site of P, with 1 N at 1.74 Å and 2 P at 2.22 and 2.26 Å. From it, that site's other neighbours are 1 P at 2.83 Å. One N lies 0.99 Å inwards and 1.00 Å sideways from a site of P, with 3 P at 1.75 (×2) and 1.77 Å. From it, that site's other neighbours are 1 P at 3.07 Å. Those two sites are 2.25 Å apart. The sheet bends by 0.3 Å across the cell."}, {"method": "r²SCAN+rVV10, roughly, in the small cell", "above_the_lowest_eV": 0.89, "net_spin_μB": 0, "structure": "One P lies 0.72 Å inwards and 1.14 Å sideways from a site of P, with 1 N at 1.73 Å and 2 P at 2.27 Å. From it, that site's other neighbours are 2 P at 3.10 Å. One N lies 0.46 Å inwards and 0.58 Å sideways from a site of P, with 3 P at 1.73 and 1.78 (×2) Å. A site of P is empty, and around it P–P is 3.23 Å, against 3.29 Å in the perfect sheet. Those two sites are 2.25 Å apart. The sheet bends by 0.2 Å across the cell."}, {"method": "r²SCAN+rVV10, roughly, in the small cell", "above_the_lowest_eV": 1.35, "net_spin_μB": 0, "structure": "One P lies 1.05 Å sideways from a site of P, with 1 N at 1.76 Å and 2 P at 2.29 and 2.31 Å. One P lies 0.20 Å beyond the sheet's outer plane of atoms, with 1 N at 1.74 Å and 2 P at 2.27 and 2.29 Å. One N lies 0.54 Å inwards and 0.88 Å sideways from a site of P, with 3 P at 1.74, 1.76 and 1.79 Å. From it, that site's other neighbours are 1 P at 3.26 Å. A site of P is empty, and around it P–P is 3.37 Å, against 3.51 Å in the perfect sheet. The sheet bends by 0.3 Å across the cell."}], "run_times": ["r²SCAN+rVV10 single point in our DFT code (48 atoms): 12 s on 4 vCPUs (AMD EPYC).", "r²SCAN+rVV10 rough relaxations of the search, up to eight in turn, in our DFT code, 19 runs (48 atoms): 62 to 968 s each on 4 vCPUs (AMD EPYC, Intel Xeon).", "relaxations with a learned potential, and not DFT (48 atoms): 9 s on one shared H100.", "relaxations with the learned potential PET-MAD, and not DFT (48 atoms): 70 s on 16 vCPUs (Intel Xeon).", "r²SCAN+rVV10 single point in our DFT code, 3 runs (144 atoms): 41 to 53 s each on 16 vCPUs (AMD EPYC).", "r²SCAN+rVV10 relaxation in our DFT code, 11 runs (144 atoms): 141 to 696 s each on 16 vCPUs (AMD EPYC, Intel Xeon).", "HSE06 single point in our DFT code (144 atoms): 12 s on one H200.", "HSE06 relaxation in our DFT code (144 atoms): 13 s on one H200.", "HSE06 search for a lower electronic state in our DFT code, in which at least one calculation stopped for want of memory (144 atoms): 1,125 s on 16 vCPUs (AMD EPYC).", "HSE06 search for a lower electronic state in our DFT code (144 atoms): 40 s on one H100.", "r²SCAN+rVV10 search for a lower electronic state in our DFT code (144 atoms): 212 s on 16 vCPUs (AMD EPYC).", "screened hybrid single point in our DFT code (144 atoms): 36 s on one H200.", "screened hybrid single point with a search for a lower electronic state in our DFT code (144 atoms): 47 s on one H100.", "rev-vdW-DF2 single point in our DFT code (144 atoms): 42 s on 16 vCPUs (AMD EPYC).", "rev-vdW-DF2 relaxation with a search for a lower electronic state in our DFT code (144 atoms): 116 s on 16 vCPUs (AMD EPYC).", "r²SCAN+rVV10 spin–orbit single point in our DFT code (144 atoms): 17 s on one H200.", "r²SCAN+rVV10 spin–orbit single point with a search for a lower electronic state in our DFT code (144 atoms): 15 s on one H100."]}